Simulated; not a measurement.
{"formula": "La4Te7", "space_group": "P-42m", "property": "plasma frequency and Fermi velocity", "method": {"name": "r²SCAN+rVV10", "program": "The DFT code and BoltzTraP2 26.3.1", "known_error": "In our tests on 28 metals, its plasma frequencies missed the measured ones by 13% in the median and were mostly too high, most of all in the magnets Fe and FeSn, at 1.7 and 2.6 times the measured."}, "notes": ["BoltzTraP2 interpolated the bands from 160 irreducible k-points. The sums over the Fermi surface are at 300 K, without spin–orbit coupling. The plasma frequency is Drude's, unscreened. All electrons are taken to have one mean free path λ, which isn't calculated. Correlations that make electrons heavier are left out."], "structure": {"cell": {"a": 6.343, "c": 9.176}, "sites": [["La", "4n", 0.2469, 0.2469, 0.272], ["Te", "1a", 0, 0, 0], ["Te", "2e", 0.5, 0, 0], ["Te", "4n", 0.2532, 0.2532, 0.6348]], "relaxed_in": "r²SCAN+rVV10", "starting_structure": "a calculated one, made by putting other elements into a structure from the Materials Project or the Crystallography Open Database and relaxing it with the learned potential PET-OMat"}, "values": {"plasma_frequency_eV": 3.52, "rms_fermi_velocity_1e5_m_per_s": 10.6, "resistivity_times_mean_free_path_1e-16_ohm_m2": 44.7, "lowest_plasma_frequency_eV": 0.69, "highest_plasma_frequency_eV": 4.28, "resistivity_times_mean_free_path_along_best_axis_1e-16_ohm_m2": 30.6, "resistivity_times_mean_free_path_along_worst_axis_1e-16_ohm_m2": 591}, "ground_state": {"method": "r²SCAN+rVV10", "program": "dft", "energy_above_hull_meV_per_atom": 19, "magnetic_order": "none"}, "notes_on_the_results": {"notes": ["The plasma frequency is 4.28 eV in the ab plane and 0.69 along c, with a root mean square of 3.52. On their own k-mesh, these sums have 0.14 states per eV and atom at the Fermi level.", "The resistivity times λ is 30.6 × 10⁻¹⁶ Ω m² in the ab plane and 591 along c, with a harmonic mean of 44.7."]}, "run_times": {"this_property": ["r²SCAN+rVV10 single point with band energies, 5 runs (11 atoms, 108 k-points): from 15 s (bands at 30 k-points) to 1.8 min (bands at 320 k-points) on 16 vCPUs (AMD EPYC), summing to 4.0 min.", "BoltzTraP2, band interpolation and Boltzmann transport, 3 runs (11 atoms, 2 bands): from 4 s (30 irreducible k-points) to 5 s (160 irreducible k-points) on 4 vCPUs (Intel Xeon), summing to 14 s.", "Together these used 64 vCPU-minutes."]}}